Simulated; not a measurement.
{"formula": "LuHfF7", "space_group": "P2_1", "property": "Bader charges", "method": {"name": "r²SCAN, with Bader's analysis of the density", "program": "our DFT code", "known_error": "In our tests on over 100 crystals, our DFT code's and VASP's mean charges of an element differed by 0.01 e in the median, and by about 0.3 e at most, in perchlorates, where our DFT code's match a calculation with all the electrons."}, "notes": ["A Bader charge is not an oxidation state: in a salt it's usually smaller, and in an alloy it also counts how the atoms share the space.", "Our own script averages the atoms' charges, and gives any maximum of the density on a bond between two like atoms of a non-metal or metalloid to those atoms.", "The values leave out spin–orbit coupling.", "The remaining notes are on the crystal's structure and ground state.", "r²SCAN puts Lu's filled 4f levels above fluorine's 2p band, so a fluoride's gap can be too narrow in r²SCAN. In our tests two Lu fluorides' gaps lay 1.2 to 1.3 eV under those with Y in place of Lu, against 0.2 to 0.3 in HSE06.", "The gap of a halide in r²SCAN is typically 25 to 35% too narrow, by our tests.", "With spin–orbit coupling a gap in r²SCAN is usually too narrow, so it needn't be nearer the real one than the gap without."], "values": {"mean_charges_e": {"Lu": 2.42, "Hf": 2.94, "F": -0.77}, "mean_basin_volumes_Å3": {"Lu": 11.2, "Hf": 9.8, "F": 15.2}}, "structure": {"cell": {"a": 5.943, "b": 5.695, "c": 8.114, "beta": 103.18}, "sites": [["Lu", "2a", 0.1511, 0, 0.1869], ["Hf", "2a", 0.3171, 0.9932, 0.7263], ["F", "2a", 0.033, 0.2882, 0.0157], ["F", "2a", 0.0682, 0.2345, 0.7081], ["F", "2a", 0.0997, 0.7197, 0.7099], ["F", "2a", 0.2661, -0.0017, 0.4748], ["F", "2a", 0.3651, 0.9928, 0.9779], ["F", "2a", 0.4328, 0.2541, 0.264], ["F", "2a", 0.4282, 0.7317, 0.2542]], "relaxed_in": "r²SCAN", "starting_structure": "a calculated one from the Materials Project"}, "ground_state": {"method": "r²SCAN", "program": "our DFT code", "energy_above_hull_meV_per_atom": 14, "magnetic_order": "none"}, "notes_on_the_results": {"notes": ["The basins leave out 4% of the cell, where the density is under 0.001 electrons per bohr³."]}, "run_times": {"this_property": ["Our DFT code, r²SCAN single point with Bader charges (18 atoms, 160 k-points): 13 s on 16 vCPUs (AMD EPYC)."]}}